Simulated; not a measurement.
{"formula": "V6CrGa", "space_group": "Amm2", "property": "Bader charges", "method": {"name": "r²SCAN, with Bader's analysis of the density", "program": "our DFT code", "known_error": "In our tests on over 100 crystals, our DFT code's and VASP's mean charges of an element differed by 0.01 e in the median, and by about 0.3 e at most, in perchlorates, where our DFT code's match a calculation with all the electrons."}, "notes": ["Sites are numbered by element in the order of the structure's list, and are given only where an element's atoms differ by 0.05 e or more.", "A Bader charge is not an oxidation state: in a salt it's usually smaller, and in an alloy it also counts how the atoms share the space.", "Our own script averages the atoms' charges, and gives any maximum of the density on a bond between two like atoms of a non-metal or metalloid to those atoms.", "Electrons between the atoms, as in an electride, count as an atom's unless the density has a maximum there.", "The remaining notes are on the crystal's structure and ground state.", "r²SCAN puts the magnetic metals Cr, Fe and Co too low in energy beside many of their compounds, so one that has been made can seem unstable, most of all where that element is among its competing phases."], "caution": "The crystal's structure or ground state is in some doubt; see the notes after the results.", "structure": {"cell": {"a": 4.146, "b": 5.97, "c": 8.508}, "sites": [["V", "2a", 0, 0, 0], ["V", "2b", 0.5, 0, 0.2548], ["V", "4d", 0, 0.2298, 0.2562], ["V", "4e", 0.5, 0.2446, 0.5051], ["Cr", "2a", 0, 0, 0.512], ["Ga", "2b", 0.5, 0, 0.7578]], "relaxed_in": "r²SCAN", "starting_structure": "a calculated one from the Alexandria database"}, "values": {"mean_charges_e": {"V": 0.26, "Cr": -0.48, "Ga": -1.05}, "charges_of_unlike_sites_e": {"V1": 0.19, "V2": 0.08, "V3": 0.29, "V4": 0.35}, "mean_basin_volumes_Å3": {"V": 12.3, "Cr": 14.4, "Ga": 16.8}}, "ground_state": {"method": "r²SCAN", "program": "our DFT code", "energy_above_hull_meV_per_atom": 69, "magnetic_order": "antiferromagnetic", "kind_of_order_is_decided_in_this_method": false}, "notes_on_the_results": {"notes": ["The remaining notes are on the crystal's structure and ground state.", "Another structure of this formula, one from OQMD in space group Pm-3, lies 36 meV per atom below the crystal.", "The magnetic order is undecided, since the lowest states are too close to rank with confidence. DFT often gives a metal weak moments that the real one lacks, so this one's may not be real."]}, "run_times": {"this_property": ["Our DFT code, r²SCAN single point with Bader charges (16 atoms, 432 k-points, spin-polarised): 5.7 min on 16 vCPUs (Intel Xeon)."]}}